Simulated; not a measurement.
{"formula": "KPt4B4", "space_group": "I4/m", "property": "relaxed structure and formation energy", "method": {"name": "r²SCAN", "program": "our DFT code", "known_error": "On alloys and other crystals with few anions or none in our tests, it missed measured formation enthalpies by 0.05 eV per atom and volumes by 1.5% on average. Its competing phases and elements may have used any of our builds. Put on one zero, their energies agreed within 0.13 meV per atom in nine of ten, but about one magnetic run in fifty ended in another state."}, "notes": ["A learned potential took the relaxation's first steps, and DFT finished it. No distortion of lower symmetry was looked for, except any that an order of spins or orbitals brings, so the crystal may be unstable against one.", "The values with spin–orbit coupling rest on a further run, with no atom moved. All the others leave it out. In our tests on six compounds, our DFT code and VASP differed by 0.01 eV per atom on average in the coupling's effect on the formation energy.", "The hull is built from a list of measured and predicted phases of these elements, in the same method. Most of those were relaxed by a learned potential and then loosely by DFT, which in a few left the potential's cell as it was.", "In our tests the cohesive energies of 22 transition metals missed by 0.4 eV per atom on average, and a compound carries its elements' errors in proportion.", "The states at the Fermi level are averaged over about 0.1 eV.", "The formation energy is relative to bcc K, fcc Pt and α-rhombohedral B.", "Our list of phases has no other structure of this formula, so none was compared."], "values": {"formation_energy_eV_per_atom": -0.256, "energy_above_hull_meV_per_atom": 83, "cohesive_energy_eV_per_atom": 5.63, "band_gap_eV": 0.0, "states_at_fermi_level_per_eV_per_atom": 0.31, "unenhanced_sommerfeld_coefficient_mJ_per_K2_per_mol_of_atoms": 0.74, "density_g_per_cm3": 11.53, "volume_Å3_per_atom": 13.81, "magnetic_order": "none", "formation_energy_with_spin_orbit_eV_per_atom": -0.242, "band_gap_with_spin_orbit_eV": 0.0, "states_at_fermi_level_with_spin_orbit_per_eV_per_atom": 0.29, "dimensions_of_bonding": 3, "is_polar": false, "nearest_neighbours_Å": {"Pt–B": 2.09, "K–B": 3.28}, "neighbours": {"K": "12 B (8 at 3.28 and 4 at 3.34 Å), 8 Pt at 3.38 Å and 2 K at 3.42 Å", "Pt": "4 B (1 at 2.09, 2 at 2.12 and 1 at 2.29 Å), 4 Pt at 2.82 Å and 2 K at 3.38 Å [1 more Pt at 3.17 Å]", "B": "4 Pt (1 at 2.09, 2 at 2.12 and 1 at 2.29 Å), 2 B at 2.11 Å and 3 K (2 at 3.28 and 1 at 3.34 Å)"}, "lowest_mixture_of_other_formulas": [{"formula": "KPt2B2", "space_group": "C2/m", "share_of_atoms": 0.556, "formation_energy_eV_per_atom": -0.438, "structure_is_by_analogy": true}, {"formula": "Pt2B", "space_group": "Pnnm", "share_of_atoms": 0.333, "formation_energy_eV_per_atom": -0.285, "structure_is_by_analogy": true}, {"formula": "B", "share_of_atoms": 0.111}], "energy_above_that_mixture_meV_per_atom": 83}, "structure": {"cell": {"a": 8.53, "c": 3.416}, "sites": [["K", "2a", 0, 0, 0], ["Pt", "8h", 0.1678, 0.42, 0], ["B", "8h", 0.2269, 0.6813, 0]], "relaxed_in": "r²SCAN", "before_relaxation": {"source": "a calculated one from the Alexandria database", "space_group": "I4/m", "cell": {"a": 8.592, "c": 3.436}, "sites": [["K", "2a", 0, 0, 0], ["Pt", "8h", 0.1685, 0.42, 0], ["B", "8h", 0.227, 0.6806, 0]]}}, "notes_on_the_results": {"notes": ["The relaxed crystal is itself among the listed phases, one from Alexandria.", "No lower state came from starting with parallel spins."]}, "run_times": {"relaxation_and_ground_state": ["The learned potential PET-MAD, first guess at the structure, which DFT may not use (9 atoms): 21 s on 4 vCPUs (AMD EPYC).", "Our DFT code, r²SCAN single point, 5 runs (9 atoms): from 5 s (320 k-points, light settings) to 13 s (320 k-points, spin-polarised, light settings) on 4 vCPUs, summing to 42 s.", "Our DFT code, r²SCAN relaxation, 2 runs (9 atoms): 6 s (324 k-points, 6 steps) and 9 s (640 k-points, 5 steps) on 16 vCPUs.", "Our DFT code, r²SCAN single point with band energies (9 atoms, 375 k-points, bands at 317 k-points): 7 s on 16 vCPUs (Intel Xeon).", "Our DFT code, r²SCAN single point with density of states (9 atoms, 192 k-points, 1,536-point k-mesh for the density of states): 5 s on 16 vCPUs (Intel Xeon).", "Our DFT code, r²SCAN+SOC single point with density of states (9 atoms, 192 k-points, 1,536-point k-mesh for the density of states): 14 s on 16 vCPUs (Intel Xeon).", "Together these used 15 vCPU-minutes."]}}